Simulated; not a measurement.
{"formula": "RuP3O9", "space_group": "C2/c", "property": "Raman spectrum", "method": {"name": "harmonic modes at Γ, from force constants by displacements in r²SCAN", "program": "The DFT code, with our own scripts for the modes and their symmetries", "known_error": "In our tests on 11 magnets with a gap, ten of them with a U, half of 62 measured Raman lines were met within 1.2%, and nine in ten within 3.8%."}, "notes": ["Only a few kinds of bond are examined in naming a mode's motion, so it may also stretch others.", "Scattering by magnons is left out.", "Wavevectors q are in the reciprocal axes of the conventional cell.", "The remaining notes are on the crystal's structure and ground state.", "A real form can lie above another if it is made at high pressure or temperature. DFT can also misrank two forms, as r²SCAN puts rutile above anatase, and hcp Co above bcc.", "r²SCAN can choose the wrong magnetic order, or give one to a crystal that really has none."], "caution": "Some of these results are doubtful; see the notes after them.", "structure": {"cell": {"a": 13.214, "b": 6.513, "c": 9.399, "beta": 126.77}, "sites": [["Ru", "4c", 0.25, 0.25, 0], ["P", "4e", 0, 0.4512, 0.25], ["P", "8f", 0.1141, 0.0947, 0.1809], ["O", "4a", 0, 0, 0], ["O", "8f", 0.0574, 0.3095, 0.1791], ["O", "8f", 0.0999, 0.4304, 0.9105], ["O", "8f", 0.1358, 0.0244, 0.8333], ["O", "8f", 0.2259, 0.1272, 0.1816]], "relaxed_in": "r²SCAN", "starting_structure": "a calculated one from the Materials Project"}, "values": {"lines_allowed_by_symmetry": 33, "strongest_line_cm-1": null, "strongest_line_percent_of_area": null, "strongest_line_efficiency_1e-9_per_cm_per_sr": null, "total_efficiency_1e-9_per_cm_per_sr": null, "lines": [{"frequency_cm-1": 91, "symmetry": "Bg", "kinetic_energy_and_motion": "O 86%"}, {"frequency_cm-1": 145, "symmetry": "Bg", "kinetic_energy_and_motion": "O 79%, P 21%"}, {"frequency_cm-1": 175, "symmetry": "Ag", "kinetic_energy_and_motion": "O 89%"}, {"frequency_cm-1": 196, "symmetry": "Bg", "kinetic_energy_and_motion": "O 83%, P 17%"}, {"frequency_cm-1": 204, "symmetry": "Ag", "kinetic_energy_and_motion": "O 83%, P 17%"}, {"frequency_cm-1": 224, "symmetry": "Bg", "kinetic_energy_and_motion": "O 81%, P 19%"}, {"frequency_cm-1": 266, "symmetry": "Bg", "kinetic_energy_and_motion": "O 79%, P 21%"}, {"frequency_cm-1": 273, "symmetry": "Ag", "kinetic_energy_and_motion": "O 96%"}, {"frequency_cm-1": 290, "symmetry": "Ag", "kinetic_energy_and_motion": "O 74%, P 26%"}, {"frequency_cm-1": 300, "symmetry": "Bg", "kinetic_energy_and_motion": "O 92%"}, {"frequency_cm-1": 329, "symmetry": "Ag", "kinetic_energy_and_motion": "O 85%, P 15%"}, {"frequency_cm-1": 355, "symmetry": "Bg", "kinetic_energy_and_motion": "O 82%, P 18%"}, {"frequency_cm-1": 355, "symmetry": "Ag", "kinetic_energy_and_motion": "O 83%, P 17%"}, {"frequency_cm-1": 397, "symmetry": "Ag", "kinetic_energy_and_motion": "O 90%"}, {"frequency_cm-1": 409, "symmetry": "Bg", "kinetic_energy_and_motion": "O 89%"}, {"frequency_cm-1": 425, "symmetry": "Ag", "kinetic_energy_and_motion": "O 97%"}, {"frequency_cm-1": 464, "symmetry": "Bg", "kinetic_energy_and_motion": "O 56%, P 44%"}, {"frequency_cm-1": 496, "symmetry": "Ag", "kinetic_energy_and_motion": "O 65%, P 35%"}, {"frequency_cm-1": 533, "symmetry": "Bg", "kinetic_energy_and_motion": "O 67%, P 33%"}, {"frequency_cm-1": 561, "symmetry": "Bg", "kinetic_energy_and_motion": "O 65%, P 35%"}, {"frequency_cm-1": 586, "symmetry": "Ag", "kinetic_energy_and_motion": "O 81%, P 19%"}, {"frequency_cm-1": 647, "symmetry": "Ag", "kinetic_energy_and_motion": "P 57%, O 43%"}, {"frequency_cm-1": 696, "symmetry": "Bg", "kinetic_energy_and_motion": "P 57%, O 43%"}, {"frequency_cm-1": 715, "symmetry": "Ag", "kinetic_energy_and_motion": "P 82%, O 18%"}, {"frequency_cm-1": 777, "symmetry": "Bg", "kinetic_energy_and_motion": "P 80%, O 20%"}, {"frequency_cm-1": 1041, "symmetry": "Bg", "kinetic_energy_and_motion": "O 81%, P 19%; stretches P–O"}, {"frequency_cm-1": 1052, "symmetry": "Ag", "kinetic_energy_and_motion": "O 72%, P 28%; stretches P–O"}, {"frequency_cm-1": 1138, "symmetry": "Ag", "kinetic_energy_and_motion": "O 92%; stretches P–O"}, {"frequency_cm-1": 1148, "symmetry": "Bg", "kinetic_energy_and_motion": "O 73%, P 27%; stretches P–O"}, {"frequency_cm-1": 1181, "symmetry": "Ag", "kinetic_energy_and_motion": "O 75%, P 25%; stretches P–O"}, {"frequency_cm-1": 1189, "symmetry": "Bg", "kinetic_energy_and_motion": "O 64%, P 36%; stretches P–O"}, {"frequency_cm-1": 1210, "symmetry": "Ag", "kinetic_energy_and_motion": "O 58%, P 42%; stretches P–O"}, {"frequency_cm-1": 1287, "symmetry": "Bg", "kinetic_energy_and_motion": "O 60%, P 40%; stretches P–O"}], "optical_modes_by_where_symmetry_allows_them": {"Raman": "16Ag + 17Bg", "infrared": "21Au + 21Bu"}}, "ground_state": {"method": "r²SCAN", "program": "dft", "energy_above_hull_meV_per_atom": 16, "magnetic_order": "antiferromagnetic"}, "notes_on_the_results": {"notes": ["The lines' areas aren't calculated. The DFT code gives a magnet's only in a GGA, and in PBEsol without a U this one has no gap, or almost none.", "The lowest frequency is too near zero to tell whether the crystal would distort, since for such a vibration a real one under 60 cm⁻¹ can't be told from an imaginary one.", "An imaginary mode, Bu at 49i cm⁻¹, isn't Raman-active, and so isn't among the lines.", "Its harmonic spectrum, by frozen waves, has a mode of 86i cm⁻¹ at q = (1/2, 1/2, 1/2), so the crystal may distort at 0 K, and all of this is for the undistorted structure.", "The remaining notes are on the crystal's structure and ground state.", "The crystal lies 16 meV per atom above another structure of this formula, one from the Materials Project in space group P-1.", "Without a U, the gap in r²SCAN of a compound with moments on an open d shell can be several times too narrow.", "The ground state leaves out spin–orbit coupling, which is strong on Ru, and can change or remove the moments, and with them the order and any gap."]}, "run_times": {"this_property": ["r²SCAN finite-difference Γ-point phonons with their ground state (52 atoms, 36 k-points, spin-polarised): 41 min on 16 vCPUs (AMD EPYC).", "PBEsol single point (52 atoms, 18 k-points, spin-polarised): 12 s on 16 vCPUs (Intel Xeon).", "Together these used 11 vCPU-hours."]}}